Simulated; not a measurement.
{"material": "amorphous SiO₂/largely crystalline HfO₂ with an oxide layer of 50% Bi and 50% Zr", "family": "dipole layers between amorphous silica and largely crystalline hafnia", "design": {"dopant": "Bi", "codopant": "Zr", "share": 50}, "added_cations_1e14_per_cm2": {"Bi": 3.63, "Zr": 3.63}, "method": "Learned potentials made this structure. NEP89 quenched the two films, and PET-MAD relaxed them, and then, with every mass set to 25 u, melted the middle of the stack at 5000 K, held it at 3200 K for 4.5 ps, cooled it to 1400 K in 9 ps and then to 100 K, and relaxed it. r²SCAN at 500 eV (PAW, Γ point, dipole correction) then relaxed it for up to 12 steps, towards 0.12 eV/Å. Atoms tagged 0 stayed where the potentials put them, and those tagged 2 moved as one body. The undoped stacks' and crystalline oxides' values were calculated beforehand in the DFT code, with the same PAW files. A threshold shift is the vacuum step of a blank, which is the same stack with a layer of HfO₂, less this stack's.", "check_against_measurements": "This method missed its check: for six elements, differences between mean shifts were 0.32 V off, where 0.25 was allowed and predicting no change gives 0.44. That supports a large change's direction, and not its size. The other quantities are unchecked. No measured shift was compared for Bi. No measured shift was compared for Zr.", "limits": "There is no silicon channel, gate metal or fixed charge, and the layer was put at the interface by hand. The potentials have no explicit long-range electrostatics. PET-MAD's energies favour large dipoles more than r²SCAN's do, so it probably exaggerates differences between layers. The slab's free faces can set its gap. The melt's height is fixed by an assumed volume for each oxide, which the added thickness mostly repeats.", "note": "This is one small glass. Its step scatters from glass to glass by 0.6 to 1.2 V, depending on the layer, so only the mean of many is a prediction. A state's shares are as the DFT code divides it among the atoms, and another division would give other shares.", "zero_of_the_shifts": "The blank only adds HfO₂ to HfO₂, which should shift nothing, yet its vacuum step lies 0.26 ± 0.05 V from that of the stack with no layer, for an unknown cause. So the zero of these shifts is unsure by about that much, and those from the blank were mostly more negative than the measured ones.", "threshold_shift_of_all_cells_V": {"mean": -0.333, "standard_error": 0.068, "cells": 127, "mean_from_the_stack_with_no_layer": -0.069}, "r2SCAN": {"vacuum_step_hafnia_less_silica_eV": -1.541, "slab_gap_eV": 3.503, "highest_filled_state_shares": {"O": 0.93, "Si": 0.0, "Hf": 0.04, "Zr": 0.01, "Bi": 0.02}, "lowest_empty_state_shares": {"O": 0.43, "Si": 0.01, "Hf": 0.05, "Zr": 0.02, "Bi": 0.5}, "threshold_shift_V": 0.152, "largest_force_left_eV_per_angstrom": 0.08, "dopants": {"Bi": {"effective_coordination_number": 3.44, "oxygen_bond_angstrom": 2.159, "share_of_its_oxygens_on_Si": 0.31, "share_of_its_oxygens_on_Hf": 0.62}, "Zr": {"effective_coordination_number": 5.38, "oxygen_bond_angstrom": 2.08, "share_of_its_oxygens_on_Si": 0.25, "share_of_its_oxygens_on_Hf": 0.6}}, "Si_O_Si_bridges": 44, "oxygens_on_one_Si": 8, "O_O_bonds": 0}, "structure_from_the_learned_potentials": {"cell_angstrom": [10.5, 10.5, 29.0], "elements": "O O O Si O O Si Si O O O O O O Si O O Si Si O O O Si O O Si Si Si Si O O O Si Si O O O O O O O O O Si O Si O O O O O O Si Si Si O Si O Si O Si O O Si O Si Si O O O O O O O Hf O O O Hf O O O Hf O O O O Hf Hf Hf O Hf Hf Hf O Hf Hf O Hf O Hf Hf O O O Hf Hf O O O O O Hf O O O Hf O O O Hf Hf O Hf O Hf Hf O O O O O O O O O Hf O O O O O O O O O O Zr Bi O O O O O Bi O Bi O O Bi O Zr Zr O O Zr", "tags": "0010101110110011100001100000111101010111100011001100110001111111000011002121222112111212221121211121112122122111121222122221211111122211222212121111111111111111111111", "positions_angstrom": [[1.993, 1.491, 8.711], [4.124, 2.274, 7.314], [2.014, 7.493, 11.722], [9.264, 4.665, 5.79], [8.761, 9.024, 9.939], [5.684, 2.677, 5.283], [4.876, 9.05, 9.102], [4.675, 2.804, 10.86], [8.15, 0.915, 10.196], [8.797, 4.752, 7.344], [7.028, 8.622, 12.059], [1.027, 5.896, 9.725], [2.145, 7.383, 7.774], [10.11, 0.345, 8.466], [6.448, 6.392, 9.603], [9.716, 9.35, 14.44], [3.63, 3.249, 9.673], [0.971, 0.713, 7.704], [4.201, 2.12, 5.708], [4.209, 0.537, 5.346], [8.827, 8.846, 5.8], [0.48, 5.321, 12.181], [8.681, 10.372, 9.084], [0.707, 1.694, 6.421], [6.186, 9.282, 5.779], [2.077, 8.446, 6.542], [9.853, 7.606, 6.109], [4.667, 9.713, 6.167], [4.174, 10.445, 11.619], [5.1, 7.942, 15.665], [9.487, 7.879, 12.17], [5.936, 7.801, 8.859], [0.854, 7.152, 8.739], [9.389, 7.879, 13.779], [7.365, 2.613, 7.413], [5.002, 3.928, 12.026], [4.688, 10.034, 7.756], [5.154, 10.077, 10.345], [1.763, 4.812, 14.541], [0.923, 8.506, 9.687], [4.143, 1.557, 11.74], [10.065, 7.369, 7.736], [2.804, 2.816, 5.135], [7.881, 3.848, 8.331], [7.83, 6.706, 10.396], [7.615, 2.346, 10.718], [1.689, 9.894, 7.146], [1.978, 3.761, 7.412], [8.473, 3.384, 9.752], [5.299, 6.17, 10.737], [3.549, 8.567, 5.866], [7.71, 10.076, 7.803], [0.361, 5.203, 13.787], [1.592, 5.982, 11.26], [2.926, 2.761, 8.281], [8.186, 3.61, 5.117], [1.425, 3.113, 6.027], [3.526, 8.32, 9.649], [8.239, 8.097, 11.138], [7.632, 2.632, 12.304], [4.483, 5.468, 11.923], [10.414, 6.71, 14.324], [6.083, 2.469, 10.161], [2.251, 8.657, 10.598], [9.304, 6.249, 5.373], [7.235, 2.443, 5.791], [7.643, 9.903, 6.192], [7.726, 0.898, 5.501], [6.707, 5.042, 8.712], [2.96, 5.189, 11.471], [0.268, 4.088, 5.456], [0.856, 7.983, 5.558], [8.233, 4.773, 23.831], [9.248, 8.281, 20.264], [1.689, 3.02, 23.455], [7.942, 7.38, 14.357], [8.231, 1.274, 23.826], [0.218, 10.021, 22.069], [9.604, 8.27, 22.356], [4.135, 1.287, 20.146], [9.324, 10.008, 18.354], [0.216, 3.022, 22.068], [5.69, 8.277, 17.65], [6.484, 3.051, 18.191], [9.318, 4.732, 20.186], [2.94, 10.028, 21.872], [4.053, 8.29, 20.302], [1.69, 10.021, 23.457], [1.69, 6.52, 23.451], [6.94, 6.52, 23.459], [6.863, 0.052, 17.727], [2.671, 3.0, 19.695], [4.356, 8.273, 22.353], [2.897, 9.922, 19.706], [2.984, 8.273, 23.823], [7.936, 10.03, 19.779], [7.846, 6.579, 19.771], [6.956, 10.15, 14.763], [6.937, 3.02, 23.456], [1.467, 9.968, 18.102], [7.927, 3.049, 19.726], [0.12, 4.798, 18.595], [0.541, 1.272, 23.883], [7.613, 8.343, 16.749], [2.984, 4.77, 23.821], [9.604, 1.271, 22.356], [0.138, 1.198, 18.593], [5.793, 8.275, 23.883], [5.466, 3.02, 22.065], [5.352, 2.603, 14.917], [9.309, 2.855, 18.262], [1.268, 3.022, 18.114], [5.426, 1.291, 18.539], [2.942, 6.522, 21.867], [4.309, 6.748, 18.252], [5.468, 6.523, 22.069], [4.351, 1.27, 22.355], [0.543, 4.774, 23.881], [9.24, 6.566, 18.354], [8.192, 10.021, 21.872], [6.939, 10.021, 23.455], [9.602, 4.771, 22.356], [8.234, 8.271, 23.829], [5.338, 4.796, 18.336], [0.543, 8.268, 23.882], [2.839, 6.592, 19.732], [8.274, 10.221, 16.226], [3.994, 2.818, 17.957], [1.351, 6.466, 18.286], [9.352, 1.247, 20.23], [4.129, 4.701, 19.997], [8.19, 6.521, 21.873], [0.218, 6.52, 22.061], [5.792, 4.771, 23.88], [6.805, 1.259, 20.024], [10.292, 0.641, 16.406], [4.355, 4.771, 22.351], [5.79, 1.27, 23.882], [2.937, 3.017, 21.868], [2.983, 1.273, 23.831], [1.631, 4.714, 20.026], [8.188, 3.025, 21.871], [1.618, 8.292, 20.019], [5.47, 10.022, 22.063], [9.823, 4.936, 16.641], [4.386, 9.941, 18.185], [6.733, 6.217, 17.734], [7.147, 3.155, 14.264], [1.037, 9.61, 15.69], [1.633, 1.226, 19.948], [9.676, 4.1, 13.989], [4.25, 4.926, 16.275], [4.62, 9.696, 12.973], [2.597, 10.04, 11.337], [10.158, 3.002, 15.756], [8.252, 1.994, 15.462], [3.533, 3.039, 15.741], [10.433, 8.187, 16.616], [4.637, 6.293, 13.336], [3.441, 6.532, 15.13], [7.304, 4.844, 15.296], [8.265, 6.316, 16.252], [6.119, 8.676, 13.844], [6.776, 8.326, 19.485], [6.776, 4.853, 19.895], [0.134, 8.214, 18.626]]}, "structure_after_r2SCAN": {"cell_angstrom": [10.5, 10.5, 29.0], "elements": "O O O Si O O Si Si O O O O O O Si O O Si Si O O O Si O O Si Si Si Si O O O Si Si O O O O O O O O O Si O Si O O O O O O Si Si Si O Si O Si O Si O O Si O Si Si O O O O O O O Hf O O O Hf O O O Hf O O O O Hf Hf Hf O Hf Hf Hf O Hf Hf O Hf O Hf Hf O O O Hf Hf O O O O O Hf O O O Hf O O O Hf Hf O Hf O Hf Hf O O O O O O O O O Hf O O O O O O O O O O Zr Bi O O O O O Bi O Bi O O Bi O Zr Zr O O Zr", "tags": "0010101110110011100001100000111101010111100011001100110001111111000011002121222112111212221121211121112122122111121222122221211111122211222212121111111111111111111111", "positions_angstrom": [[1.993, 1.491, 8.711], [4.124, 2.274, 7.314], [1.968, 7.417, 11.727], [9.264, 4.665, 5.79], [8.884, 8.98, 9.888], [5.684, 2.677, 5.283], [4.88, 8.994, 9.064], [4.681, 2.71, 10.844], [8.145, 0.84, 10.151], [8.797, 4.752, 7.344], [7.128, 8.35, 11.849], [1.022, 5.867, 9.665], [2.145, 7.383, 7.774], [10.11, 0.345, 8.466], [6.476, 6.329, 9.458], [9.898, 8.748, 14.251], [3.624, 3.181, 9.692], [0.971, 0.713, 7.704], [4.201, 2.12, 5.708], [4.209, 0.537, 5.346], [8.827, 8.846, 5.8], [0.692, 5.016, 12.014], [8.707, 10.324, 9.054], [0.707, 1.694, 6.421], [6.186, 9.282, 5.779], [2.077, 8.446, 6.542], [9.853, 7.606, 6.109], [4.667, 9.713, 6.167], [4.265, 10.326, 11.612], [5.391, 7.488, 15.487], [9.586, 7.473, 11.911], [5.9, 7.728, 8.76], [0.854, 7.152, 8.739], [9.417, 7.361, 13.5], [7.365, 2.613, 7.413], [4.966, 3.832, 12.008], [4.688, 10.034, 7.756], [5.209, 9.994, 10.311], [1.953, 4.448, 14.346], [0.96, 8.495, 9.695], [4.218, 1.441, 11.746], [10.065, 7.369, 7.736], [2.804, 2.816, 5.135], [7.881, 3.848, 8.331], [7.966, 6.607, 10.024], [7.615, 2.267, 10.622], [1.689, 9.894, 7.146], [1.978, 3.761, 7.412], [8.47, 3.364, 9.741], [5.54, 6.093, 10.754], [3.549, 8.567, 5.866], [7.71, 10.076, 7.803], [0.552, 4.71, 13.58], [1.68, 5.903, 11.156], [2.926, 2.761, 8.281], [8.186, 3.61, 5.117], [1.425, 3.113, 6.027], [3.557, 8.245, 9.67], [8.352, 7.894, 10.921], [7.692, 2.453, 12.206], [4.596, 5.405, 11.84], [10.268, 6.082, 14.133], [6.08, 2.414, 10.113], [2.28, 8.586, 10.618], [9.304, 6.249, 5.373], [7.235, 2.443, 5.791], [7.643, 9.903, 6.192], [7.726, 0.898, 5.501], [6.632, 4.953, 8.604], [3.136, 5.285, 11.194], [0.268, 4.088, 5.456], [0.856, 7.983, 5.558], [8.69, 4.122, 23.419], [9.731, 7.633, 19.85], [2.146, 2.369, 23.043], [7.955, 6.912, 14.02], [8.688, 0.623, 23.415], [0.675, 9.371, 21.658], [10.061, 7.62, 21.944], [4.584, 0.66, 19.767], [9.794, 9.351, 17.933], [0.673, 2.372, 21.656], [6.178, 7.719, 17.363], [6.914, 2.423, 17.799], [9.771, 4.103, 19.776], [3.398, 9.377, 21.46], [4.508, 7.634, 19.876], [2.147, 9.37, 23.045], [2.147, 5.869, 23.039], [7.398, 5.87, 23.047], [7.288, -0.646, 17.445], [3.114, 2.352, 19.295], [4.813, 7.622, 21.942], [3.345, 9.282, 19.297], [3.441, 7.622, 23.411], [8.407, 9.399, 19.382], [8.313, 5.951, 19.376], [7.182, 9.634, 14.571], [7.394, 2.37, 23.044], [1.943, 9.342, 17.652], [8.369, 2.413, 19.33], [0.566, 4.153, 18.196], [0.998, 0.621, 23.471], [8.094, 7.74, 16.433], [3.441, 4.12, 23.41], [10.061, 0.62, 21.944], [0.583, 0.56, 18.188], [6.25, 7.624, 23.472], [5.923, 2.369, 21.654], [5.733, 1.922, 14.765], [9.755, 2.195, 17.881], [1.721, 2.388, 17.694], [5.868, 0.658, 18.179], [3.399, 5.872, 21.456], [4.673, 6.12, 17.793], [5.925, 5.872, 21.657], [4.808, 0.62, 21.944], [1.0, 4.123, 23.469], [9.702, 5.944, 17.935], [8.649, 9.371, 21.46], [7.396, 9.37, 23.044], [10.059, 4.121, 21.944], [8.691, 7.62, 23.417], [5.828, 4.191, 17.948], [1.0, 7.618, 23.47], [3.283, 5.936, 19.325], [8.661, 9.671, 15.84], [4.398, 2.12, 17.561], [1.812, 5.791, 17.879], [9.816, 0.576, 19.825], [4.586, 4.069, 19.573], [8.647, 5.87, 21.461], [0.675, 5.87, 21.65], [6.249, 4.12, 23.468], [7.264, 0.638, 19.647], [10.728, 0.047, 16.034], [4.812, 4.12, 21.94], [6.247, 0.62, 23.47], [3.394, 2.366, 21.457], [3.44, 0.622, 23.42], [2.073, 4.056, 19.632], [8.645, 2.374, 21.46], [2.066, 7.652, 19.586], [5.927, 9.372, 21.651], [10.215, 4.262, 16.274], [4.82, 9.342, 17.834], [7.155, 5.68, 17.461], [7.484, 2.61, 14.173], [1.455, 9.04, 15.287], [2.081, 0.577, 19.533], [9.992, 3.474, 13.658], [4.657, 4.267, 15.945], [4.746, 9.528, 12.924], [2.669, 9.949, 11.375], [10.63, 2.379, 15.358], [8.702, 1.377, 15.183], [3.887, 2.401, 15.436], [11.089, 7.462, 16.185], [4.716, 6.216, 13.253], [3.719, 6.04, 15.262], [7.619, 4.317, 15.135], [8.712, 5.772, 15.897], [6.191, 8.255, 13.614], [7.237, 7.702, 19.204], [7.24, 4.209, 19.51], [0.607, 7.575, 18.195]]}, "run_times": ["melt and quench of 2 cells with the learned potential PET-MAD, 64 runs (166 atoms): 2,964 to 5,564 s each on 4 vCPUs (AMD EPYC).", "r²SCAN relaxation, 128 runs (166 atoms): 110 to 725 s each on 16 vCPUs (AMD EPYC, Intel Xeon).", "HSE06 single point, 4 runs (166 atoms): 494 to 808 s each on 16 vCPUs (AMD EPYC, Intel Xeon)."]}